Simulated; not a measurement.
{"formula": "YCu4P3", "space_group": "P4/nmm", "property": "plasma frequency and Fermi velocity", "method": {"name": "r²SCAN", "program": "The DFT code and BoltzTraP2 26.3.1", "known_error": "In our tests on 28 metals, its plasma frequencies missed the measured ones by 13% in the median and were mostly too high, most of all in the magnets Fe and FeSn, at 1.7 and 2.6 times the measured."}, "notes": ["BoltzTraP2 interpolated the bands from 3900 irreducible k-points. The sums over the Fermi surface are at 300 K, without spin–orbit coupling. The plasma frequency is Drude's, unscreened. All electrons are taken to have one mean free path λ, which isn't calculated. Correlations that make electrons heavier are left out."], "values": {"plasma_frequency_eV": 2.95, "rms_fermi_velocity_1e5_m_per_s": 5.88, "resistivity_times_mean_free_path_1e-16_ohm_m2": 34.6, "lowest_plasma_frequency_eV": 2.66, "highest_plasma_frequency_eV": 3.08, "resistivity_times_mean_free_path_along_best_axis_1e-16_ohm_m2": 32.6, "resistivity_times_mean_free_path_along_worst_axis_1e-16_ohm_m2": 39.5}, "structure": {"origin_choice": 2, "cell": {"a": 5.68, "c": 7.24}, "sites": [["Y", "2c", 0.25, 0.25, 0.0319], ["Cu", "8j", 0.0226, 0.0226, 0.6786], ["P", "2c", 0.25, 0.25, 0.4688], ["P", "4f", 0.75, 0.25, 0.1535]], "relaxed_in": "r²SCAN", "starting_structure": "a calculated one, made by putting other elements into a structure from the Materials Project or the Crystallography Open Database and relaxing it with the learned potential PET-OMat"}, "ground_state": {"method": "r²SCAN", "program": "dft", "energy_above_hull_meV_per_atom": 61, "magnetic_order": "none"}, "notes_on_the_results": {"notes": ["The plasma frequency is 3.08 eV in the ab plane and 2.66 along c, with a root mean square of 2.95. On their own k-mesh, these sums have 0.14 states per eV and atom at the Fermi level.", "The resistivity times λ is 32.6 × 10⁻¹⁶ Ω m² in the ab plane and 39.5 along c, with a harmonic mean of 34.6."]}, "run_times": {"this_property": ["r²SCAN single point with band energies, 8 runs (16 atoms, 192 k-points): from 17 s (bands at 45 k-points) to 1.8 min (bands at 320 k-points) on 4 vCPUs, summing to 8.7 min.", "r²SCAN single point with band energies, 2 runs (16 atoms, 192 k-points): 3 s (bands at 320 k-points) and 3 s (bands at 729 k-points) on one H100 GPU.", "r²SCAN single point with band energies, 6 runs (16 atoms, 192 k-points): from 21 s (bands at 780 k-points) to 40 s (bands at 729 k-points) on 16 vCPUs (AMD EPYC), summing to 2.9 min.", "BoltzTraP2, band interpolation and Boltzmann transport, 5 runs (16 atoms, 5 bands): from 7 s (45 irreducible k-points) to 25 s (1,458 irreducible k-points) on 4 vCPUs (AMD EPYC), summing to 56 s.", "BoltzTraP2, band interpolation and Boltzmann transport (16 atoms, 5 bands, 3,900 irreducible k-points): 94 s on 32 vCPUs (AMD EPYC).", "Together these used 2.2 vCPU-hours and 7 s of an H100."]}}